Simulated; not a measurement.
{"formula": "Rb3PbHg2F9", "space_group": "P-3m1", "property": "relaxed structure and formation energy", "method": {"name": "r²SCAN", "program": "dft", "known_error": "On oxides and halides in our tests, it missed measured formation enthalpies by 0.07 eV per atom and volumes by 1% on average. Its competing phases and elements may have used any of our builds. Put on one zero, their energies agreed within 0.13 meV per atom in nine of ten, but about one magnetic run in fifty ended in another state."}, "notes": ["A learned potential took the relaxation's first steps, and DFT finished it. No distortion of lower symmetry was looked for, except any that an order of spins or orbitals brings, so the crystal may be unstable against one.", "The values with spin–orbit coupling rest on a further run, with no atom moved. All the others leave it out. In our tests on four compounds of Pb, formation energies lay 0.12 eV per atom below measured enthalpies on average without the coupling, and 0.03 below with it.", "The hull is built from a list of measured and predicted phases of these elements, in the same method. Most of those were relaxed by a learned potential and then loosely by DFT, which in a few left the potential's cell as it was.", "Without spin–orbit coupling, which lowers free atoms of Tl, Pb, Bi and Po, the cohesive energy is too high.", "A label such as Rb1 counts that element's sites, in the structure's order.", "The formation energy is relative to bcc Rb, fcc Pb, solid Hg and F₂ molecules.", "Our list of phases has no other structure of this formula, so none was compared."], "caution": "Some of these results are doubtful; see the notes after them.", "values": {"formation_energy_eV_per_atom": -2.329, "energy_above_hull_meV_per_atom": 22, "cohesive_energy_eV_per_atom": 3.26, "band_gap_eV": 1.63, "gap_is_direct": false, "least_direct_gap_eV": 2.7, "density_g_per_cm3": 5.78, "volume_Å3_per_atom": 19.82, "magnetic_order": "none", "formation_energy_with_spin_orbit_eV_per_atom": -2.297, "band_gap_with_spin_orbit_eV": 1.55, "least_direct_gap_with_spin_orbit_eV": 2.55, "dimensions_of_bonding": 3, "is_polar": false, "nearest_neighbours_Å": {"Hg–F": 2.26, "Pb–F": 2.38, "Rb–F": 2.99}, "neighbours": {"Rb1": "12 F (6 at 3.17 and 6 at 3.23 Å) [RbF₁₂ cuboctahedron]", "Rb2": "9 F (3 at 2.99 and 6 at 3.24 Å) [3 more F at 3.81 Å]", "Pb": "6 F at 2.38 Å [PbF₆ octahedron, angles 83 to 97°]", "Hg": "6 F (3 at 2.26 and 3 at 2.31 Å) [HgF₆ octahedron]", "F1": "2 Hg at 2.31 Å (180° apart) and 4 Rb (2 at 2.99 and 2 at 3.23 Å)", "F2": "1 Hg at 2.26 Å, 1 Pb at 2.38 Å (Hg–F–Pb 173°) and 3 Rb (1 at 3.17 and 2 at 3.24 Å)"}, "shortest_distances_of_other_pairs_Å": {"Rb–Hg": 3.69}, "lowest_mixture_of_other_formulas": [{"formula": "RbHgF3", "space_group": "Pnma", "share_of_atoms": 0.667, "formation_energy_eV_per_atom": -2.174, "structure_is_by_analogy": true}, {"formula": "RbPbF3", "space_group": "Pnma", "share_of_atoms": 0.333, "formation_energy_eV_per_atom": -2.706, "structure_is_by_analogy": true}], "energy_above_that_mixture_meV_per_atom": 22}, "structure": {"cell": {"a": 6.464, "c": 8.217}, "sites": [["Rb", "1a", 0, 0, 0], ["Rb", "2d", "1/3", "2/3", 0.2842], ["Pb", "1b", 0, 0, 0.5], ["Hg", "2d", "1/3", "2/3", 0.8349], ["F", "3e", 0.5, 0, 0], ["F", "6i", 0.1636, 0.8364, 0.6858]], "relaxed_in": "r²SCAN", "before_relaxation": {"source": "a calculated one from the Alexandria database", "space_group": "P-3m1", "cell": {"a": 6.606, "c": 8.253}, "sites": [["Rb", "1a", 0, 0, 0], ["Rb", "2d", "1/3", "2/3", 0.2915], ["Pb", "1b", 0, 0, 0.5], ["Hg", "2d", "1/3", "2/3", 0.8339], ["F", "3e", 0.5, 0, 0], ["F", "6i", 0.1646, 0.8354, 0.6811]]}}, "notes_on_the_results": {"notes": ["Through its 6 F, Pb shares corners with 6 Hg. Through its 6 F, Hg shares corners with 3 Pb and 3 Hg (Hg–F–Hg 180°). That count leaves out Rb.", "The RbHgF₃ in the mixture lies 11 meV per atom below a measured form, which is in space group Pm-3m (COD 1527534).", "No moments survive from a start with parallel spins.", "The band gap is indirect, from H to A. The least direct gap lies at A.", "Spin–orbit coupling narrows the gap in r²SCAN little, if at all. In our tests on such compounds of Pb, Bi or Po, that gap was typically 20 to 30% narrower than HSE06's, which may itself be too wide."]}, "run_times": {"relaxation_and_ground_state": ["The learned potential PET-MAD, first guess at the structure, which DFT may not use (15 atoms): 12 s on 4 vCPUs (Intel Xeon).", "r²SCAN single point, 3 runs (15 atoms): from 7 s (18 k-points) to 26 s (144 k-points) on 4 vCPUs (Intel Xeon), summing to 53 s.", "r²SCAN relaxation (15 atoms, 36 k-points, 4 steps): 20 s on 4 vCPUs (Intel Xeon).", "r²SCAN single point with band energies, 3 runs (15 atoms, 36 k-points): from 13 s (bands at 20 k-points) to 25 s (bands at 47 k-points) on 4 vCPUs (Intel Xeon), summing to 55 s.", "r²SCAN+SOC single point with band energies (15 atoms, 18 k-points, bands at 9 k-points): 13 s on 16 vCPUs (Intel Xeon).", "Together these used 13 vCPU-minutes."]}}